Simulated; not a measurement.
{"formula": "CdIn2Cl2F2", "space_group": "C2/m", "property": "orbital make-up of the electronic states", "method": {"name": "r²SCAN+rVV10, with Löwdin's projections of the states", "program": "our DFT code", "known_error": "In our tests on 61 crystals, our DFT code and VASP agreed within 0.05 eV on a centre and 1 point on a share nine times in ten, but another choice of orbitals often changes a share by 10 to 60% of itself, and typically moves a centre by 0.1 eV, or by 0.3 for an early metal's d and 0.7 for a metal's p."}, "notes": ["Our DFT code projects the states on free atoms' orbitals, made orthogonal by Löwdin's method, and our own script averages over energy, so counts and shares are approximate.", "A shell's centre is the mean energy of the middle 80% of its filled states, over all its element's atoms, and its marks are the means around their 10% and 90% points. Its count includes its share of the bonds, so a formally empty shell has one too.", "What a shell has below the lowest energy that is counted, as in the 2s bands of N, O and F, is left out, so its count can be short.", "In our tests against measurement (in arXiv:1505.05245 and arXiv:2007.11150), r²SCAN put the d states of Zn and Cd 1.6 to 3.2 eV too high.", "Energies are from the valence-band top, and states are counted down to −12 eV, or −17 for Cd 4d and In 5s. A shell may have gaps between its marks, so its centre is a mean and needn't be a level. Weight in a distant band can pull a mark far out, and the centre too.", "The shares of the highest filled and the lowest empty state are means over any states that are degenerate with them. Those within 0.3 eV can differ, since a flatter band nearby can outweigh that state.", "The rest of the states lies in shells that aren't named, such as most elements' outer s, or in no orbital, as between the atoms. Most metals' empty p shells aren't projected on, so their neighbours' counts and shares take in part of that weight.", "These states are calculated without spin–orbit coupling, which would split In 5p.", "The remaining notes are on the crystal's structure and ground state.", "The gap of a halide in r²SCAN+rVV10 is typically 25 to 35% too narrow, by our tests."], "structure": {"cell": {"a": 12.796, "b": 3.742, "c": 7.025, "beta": 108.64}, "sites": [["Cd", "2a", 0, 0, 0], ["In", "4i", 0.2139, 0, 0.73], ["Cl", "4i", 0.4809, 0, 0.7366], ["F", "4i", 0.1856, 0, 0.0556]], "relaxed_in": "r²SCAN+rVV10", "starting_structure": "a calculated one from the Alexandria database"}, "values": {"filled_shells": {"Cd 4d": {"electrons_per_atom": 10.0, "centre_eV": -7.83, "lower_mark_eV": -8.1, "upper_mark_eV": -6.5}, "In 5s": {"electrons_per_atom": 1.7, "centre_eV": -1.86, "lower_mark_eV": -5.8, "upper_mark_eV": -0.3}, "In 5p": {"electrons_per_atom": 0.7, "centre_eV": -3.14, "lower_mark_eV": -5.5, "upper_mark_eV": -0.5}, "Cl 3p": {"electrons_per_atom": 5.6, "centre_eV": -2.88, "lower_mark_eV": -4.7, "upper_mark_eV": -1.6}, "F 2p": {"electrons_per_atom": 5.6, "centre_eV": -4.77, "lower_mark_eV": -6.0, "upper_mark_eV": -2.8}}, "shares_within_0.3_eV_of_the_valence_band_top_percent": {"In 5s": 69, "F 2p": 12, "Cl 3p": 9, "In 5p": 8, "the rest": 1}, "shares_within_0.3_eV_of_the_conduction_band_bottom_percent": {"In 5p": 72, "Cl 3p": 4, "F 2p": 4, "In 5s": 2, "the rest": 18}, "shares_of_the_highest_filled_state_percent": {"In 5s": 70, "F 2p": 11, "Cl 3p": 9, "In 5p": 8, "the rest": 2}, "shares_of_the_lowest_empty_state_percent": {"In 5p": 64, "F 2p": 4, "Cl 3p": 4, "In 5s": 1, "the rest": 27}}, "ground_state": {"method": "r²SCAN+rVV10", "program": "our DFT code", "energy_above_hull_meV_per_atom": 31, "magnetic_order": "none"}, "run_times": {"this_property": ["Our DFT code, r²SCAN+rVV10 single point with density of states (7 atoms, 196 k-points, 2,304-point k-mesh for the density of states): 30 s on 16 vCPUs (Intel Xeon)."]}}